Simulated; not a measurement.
{"formula": "CdGeN2", "space_group": "Pna2_1", "property": "point defect", "of": {"defect": "N vacancy", "site": ["N", "4a", 0.1143, 0.1576, 0.4151]}, "method": {"name": "HSE06 supercell at one k-point, with the atoms held where r²SCAN left them after a search in PBEsol, and corrected for its size", "program": "VASP 6.6.1, with our DFT code for the band gap and the permittivities, and pydefect 0.10.1 for the correction", "known_error": "Seven anion vacancies' levels were 0.5 eV from measured ones on average."}, "notes": ["A shallow level's depth isn't the hybrid's own, since the model takes its mass and permittivity from the study in r²SCAN.", "The remaining notes are on the crystal's structure and ground state.", "The gap in r²SCAN is typically 20 to 30% too narrow, by our tests."], "caution": "Some of these results are doubtful; see the notes after them.", "structure": {"cell": {"a": 5.613, "b": 6.891, "c": 5.425}, "sites": [["Cd", "4a", 0.0789, 0.1236, 0], ["Ge", "4a", 0.0662, 0.6254, 0.0033], ["N", "4a", 0.0475, 0.5928, 0.3435], ["N", "4a", 0.1143, 0.1576, 0.4151]], "relaxed_in": "r²SCAN", "starting_structure": "a calculated one from the Materials Project"}, "values": {"host_band_gap_eV": 2.27, "stable_charges": [3, 1, 0], "transition_levels": [{"charges": "+3/+1", "above_valence_band_eV": 0.65, "below_conduction_band_eV": 1.62}, {"charges": "+1/0", "above_valence_band_eV": 2.25, "below_conduction_band_eV": 0.02, "kind": "shallow donor"}]}, "ground_state": {"method": "r²SCAN", "program": "our DFT code", "energy_above_hull_meV_per_atom": 0, "magnetic_order": "none"}, "notes_on_the_results": {"notes": ["Charges from +3 to −1 were calculated, in a supercell of 64 atoms whose images lie 10.4 Å apart. There, at one mean-value k-point, away from Γ, VASP relaxed 15 defect structures with PBEsol, and then, with r²SCAN, the best at each charge that the defect held. A relaxation stops, often at its first step in the second functional, once it is predicted to gain under 4 meV more in the first or 8 meV in the second, and that gain is counted. One that runs out of steps may have up to 50 meV left. The size correction (after Kumagai and Oba) uses a static permittivity of 10.8 to 11.9 by axis. Of two sites it is on the one that is lowest at a charge of +3, by 0.25 eV in PBEsol. Its other charges were started only there, and on another site its levels may differ.", "VASP then ran HSE06 on four of the defect's structures and on the perfect cell, with the atoms held. Those are the states that were stable in r²SCAN or might become so, and the hybrid hasn't tested any other charge. The valence-band top is the perfect cell's highest level, moved by r²SCAN's step from its k-point to the true top, and the gap of 2.3 eV is HSE06's by our DFT code.", "As the Fermi level rises through the gap, the defect's charge goes from +3 to +1, then 0. (+3/+1) lies 0.65 eV above the valence-band top and 1.62 eV below the conduction-band bottom. It takes more than one electron at once (negative U), and there the charge +2 lies 0.13 eV higher. (+1/0) is shallow: no deeper state of its electron was found, and a hydrogen-like model with a calculated band mass of 0.17 free-electron masses binds it by roughly 0.018 eV. No negative state was found to be stable in the gap.", "Counting from the valence-band top, the study from r²SCAN's energies, in the same gap, has (+3/+1) at 0.58 eV; (+1/0) shallow, about 0.018 eV from the conduction-band bottom by a hydrogen-like model.", "At a charge of +3, its 2 nearest Ge (at first 1.87 Å away) move about 0.45 Å outwards, and its 2 nearest Cd (at first 2.27 Å away) move about 0.3 Å outwards. At a charge of +1, its 2 nearest Ge (at first 1.87 Å away) move by under 0.05 Å on average, and its 2 nearest Cd (at first 2.27 Å away) move about 0.05 Å inwards.", "No search was made for a distortion that traps its electron on the host's atoms, and one so light is taken to stay free."]}, "run_times": {"this_property": ["Our DFT code, r²SCAN single point (16 atoms, 48 k-points): 8 s on 4 vCPUs (Intel Xeon 6975P-C).", "Our DFT code, HSE06 single point with band energies (16 atoms, 90 k-points, bands at 1 k-point): 1.9 min on 16 vCPUs (AMD EPYC).", "Our DFT code, r²SCAN single point with band energies (16 atoms, 108 k-points, bands at 4 k-points): 14 s on 4 vCPUs (AMD EPYC 9R45).", "Our DFT code, r²SCAN DFPT Γ-point phonons, permittivity and Born charges with their ground state (16 atoms, 120 k-points, further k-points of its own for the field's response): 9 s on one H100 GPU.", "pydefect, finite-size charge corrections, 19 runs: 1 to 4 s each on 4 vCPUs, summing to 41 s.", "Its runs, timed or not, include those on the perfect crystal, and the semilocal search for the defect's structures."]}}